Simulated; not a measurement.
{"formula": "La3Ni2O6", "space_group": "I4/mmm", "property": "relaxed structure and formation energy", "method": {"name": "r²SCAN", "program": "dft", "known_error": "On oxides and halides in our tests, it missed measured formation enthalpies by 0.07 eV per atom and volumes by 1% on average."}, "notes": ["DFT took every step of the relaxation. No distortion of lower symmetry was looked for, except any that an order of spins or orbitals brings, so the crystal may be unstable against one.", "The hull is built from a list of measured and predicted phases of these elements, in the same method. Most of those were relaxed by a learned potential and then loosely by DFT, which in a few left the potential's cell as it was.", "In our tests the cohesive energies of 22 transition metals missed by 0.4 eV per atom on average, and a compound carries its elements' errors in proportion.", "The states at the Fermi level are averaged over about 0.1 eV.", "A label such as La1 counts that element's sites, in the structure's order.", "The formation energy is relative to double hcp La, ferromagnetic fcc Ni and O₂ molecules.", "Our list of phases has no other structure of this formula, so none was compared.", "Without a U, r²SCAN can turn an insulating oxide or halide with moments into a metal.", "r²SCAN can give a metal moments that are too large, or that the real one lacks, and can choose the wrong order."], "caution": "Some of these results are doubtful; see the notes after them.", "structure": {"cell": {"a": 3.942, "c": 19.515}, "sites": [["La", "2a", 0, 0, 0], ["La", "4e", 0, 0, 0.1838], ["Ni", "4e", 0, 0, 0.4177], ["O", "4d", 0, 0.5, 0.25], ["O", "8g", 0, 0.5, 0.0836]], "relaxed_in": "r²SCAN", "before_relaxation": {"source": "a measured one from the Crystallography Open Database", "space_group": "I4/mmm", "cell": {"a": 3.969, "c": 19.315}, "sites": [["La", "2a", 0, 0, 0], ["La", "4e", 0, 0, 0.183], ["Ni", "4e", 0, 0, 0.4174], ["O", "4d", 0, 0.5, 0.25], ["O", "8g", 0, 0.5, 0.0838]]}}, "values": {"formation_energy_eV_per_atom": -2.78, "energy_above_hull_meV_per_atom": 53, "cohesive_energy_eV_per_atom": 6.25, "band_gap_eV": 0.0, "states_at_fermi_level_per_eV_per_atom": 0.14, "unenhanced_sommerfeld_coefficient_mJ_per_K2_per_mol_of_atoms": 0.33, "density_g_per_cm3": 6.9, "volume_Å3_per_atom": 13.79, "magnetic_order": "antiferromagnetic", "kind_of_order_is_decided_in_this_method": false, "net_moment_μB_per_formula_unit": 0.0, "dimensions_of_bonding": 3, "is_polar": false, "nearest_neighbours_Å": {"Ni–O": 1.97, "La–O": 2.36}, "neighbours": {"La1": "8 O at 2.56 Å and 8 Ni at 3.22 Å [LaO₈ cube]", "La2": "8 O (4 at 2.36 and 4 at 2.78 Å) [LaO₈ cube]", "Ni": "4 O at 1.97 Å, 1 Ni at 3.21 Å and 4 La at 3.22 Å [NiO₄ square]", "O1": "4 La at 2.36 Å", "O2": "2 Ni at 1.97 Å (179° apart) and 4 La (2 at 2.56 and 2 at 2.78 Å)"}, "shortest_distances_of_other_pairs_Å": {"La–La": 3.59}, "lowest_mixture_of_other_formulas": [{"formula": "La2NiO4", "space_group": "Cmce", "share_of_atoms": 0.955, "formation_energy_eV_per_atom": -2.968, "structure_is_from": "the Materials Project"}, {"formula": "Ni", "share_of_atoms": 0.045}], "energy_above_that_mixture_meV_per_atom": 53, "lower_form_from_a_second_start": {"space_group": "I4/mmm", "cell": {"a": 4.02, "c": 19.028}, "sites": [["La", "2a", 0, 0, 0], ["La", "4e", 0, 0, 0.1833], ["Ni", "4e", 0, 0, 0.4283], ["O", "4d", 0, 0.5, 0.25], ["O", "8g", 0, 0.5, 0.0828]]}}, "measured": ["Measured at 298 K: a = 3.969 Å and c = 19.315 Å (Poltavets et al., Journal of the American Chemical Society, 2006; COD 4101345). The relaxed volume is 0.3% smaller. In the measured cell, the relaxed fractional coordinates put every atom within 0.02 Å of its measured place.", "Measurements find no magnetic order, down to 5 K, by nuclear magnetic resonance (quoted by Bernal et al., arXiv:1903.11706, 2019).", "Measured: volume 13.83 Å³/atom (298 K, diffraction)."], "notes_on_the_results": {"notes": ["In r²SCAN+U the crystal comes out ferromagnetic instead.", "Started from a learned potential's guess instead, DFT relaxes the crystal into another form, with space group I4/mmm and 13.98 Å³ per atom, which is 6 meV per atom lower, and which the energy above the hull doesn't count. That form is antiferromagnetic, with moments of up to 1.28 μB within atomic spheres.", "Neighbours in that form: La1 has 8 O at 2.55 Å and 8 Ni at 3.15 Å [LaO₈ cube]. La2 has 8 O (4 at 2.38 and 4 at 2.77 Å) [LaO₈ cube]. Ni has 4 O at 2.02 Å, 1 Ni at 2.73 Å and 4 La at 3.15 Å [NiO₄ square]. O1 has 4 La at 2.38 Å. O2 has 2 Ni at 2.02 Å (168° apart) and 4 La (2 at 2.55 and 2 at 2.77 Å). The shortest La–La distance is 3.49 Å.", "The other values and the later notes are of the crystal, and not of that form.", "The relaxed crystal is itself among the listed phases, one from the Materials Project, and the Materials Project or the COD lists a sample in its space group.", "The magnetic order is undecided, since the lowest states are too close to rank with confidence."]}, "run_times": {"relaxation_and_ground_state": ["r²SCAN single point, 20 runs: from 8 s (11 atoms, 243 k-points, light settings) to 2.1 min (22 atoms, 100 k-points, spin-polarised, light settings) on 4 vCPUs, summing to 17 min.", "r²SCAN single point, 14 runs (spin-polarised): from 14 s to 2.3 min (both of those: 11 atoms, 675 k-points) on 16 vCPUs, summing to 9.1 min.", "r²SCAN relaxation, 6 runs (spin-polarised): from 37 s (11 atoms, 256 k-points, 5 steps) to 15 min (22 atoms, 75 k-points, 8 steps) on 16 vCPUs, summing to 28 min.", "r²SCAN relaxation (11 atoms, 100 k-points, spin-polarised, 5 steps): 69 s on 4 vCPUs (AMD EPYC).", "r²SCAN relaxation, with its SCF unconverged (22 atoms, 75 k-points, spin-polarised): 52 s on 16 vCPUs (AMD EPYC).", "r²SCAN single point with band energies (22 atoms, 324 k-points, bands at 96 k-points, spin-polarised): 26 s on 16 vCPUs (AMD EPYC).", "Together these used 11 vCPU-hours."]}}